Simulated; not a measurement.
{"formula": "Tl2Al2O(PO4)2", "space_group": "P-1", "property": "electric field gradients and quadrupole couplings", "method": {"name": "r²SCAN", "program": "dft", "known_error": "In our tests on 74 crystals, 83 quadrupole couplings of various elements lay typically 10% from the measured ones, and within 25% four times in five, though small ones can be far off."}, "notes": ["The gradients are for atoms at rest. Vzz is the tensor's principal value of largest size. A coupling is the size of eQVzz/h, for the isotope's tabulated quadrupole moment Q (Stone, IAEA, INDC(NDS)-0833, 2021). A site's number counts its element's sites in the structure's order.", "Spin–orbit coupling is left out, which can move the gradients at and beside Tl. In our tests it moved some heavy elements' by next to nothing, and Bi's in Bi₂Se₃ by over half.", "We haven't compared a gradient at Tl with measurement, so the known error doesn't cover it.", "The remaining notes are on the crystal's structure and ground state.", "The gap in r²SCAN is typically 20 to 30% too narrow, by our tests.", "With spin–orbit coupling a gap in r²SCAN is usually too narrow, so it needn't be nearer the real one than the gap without."], "caution": "Some of these results are doubtful; see the notes after them.", "values": {"sites": {"Tl": {"Vzz_1e21_V_per_m2": 11.0, "asymmetry": 0.99}, "Al": {"Vzz_1e21_V_per_m2": -2.81, "asymmetry": 0.16, "Vzz_axis": "towards a neighbouring O", "isotope": "27Al", "quadrupole_coupling_size_MHz": 9.97, "highest_NQR_line_MHz": 2.97}, "P": {"Vzz_1e21_V_per_m2": -3.13, "asymmetry": 0.24}, "O1": {"Vzz_1e21_V_per_m2": 4.12, "asymmetry": 0.22, "isotope": "17O", "quadrupole_coupling_size_MHz": 2.55, "highest_NQR_line_MHz": 0.758}, "O2": {"Vzz_1e21_V_per_m2": 9.59, "asymmetry": 0.33, "isotope": "17O", "quadrupole_coupling_size_MHz": 5.94, "highest_NQR_line_MHz": 1.74}, "O3": {"Vzz_1e21_V_per_m2": 9.64, "asymmetry": 0.22, "isotope": "17O", "quadrupole_coupling_size_MHz": 5.97, "highest_NQR_line_MHz": 1.77}, "O4": {"Vzz_1e21_V_per_m2": 7.65, "asymmetry": 0.07, "isotope": "17O", "quadrupole_coupling_size_MHz": 4.74, "highest_NQR_line_MHz": 1.42}, "O5": {"Vzz_1e21_V_per_m2": 9.63, "asymmetry": 0.18, "isotope": "17O", "quadrupole_coupling_size_MHz": 5.96, "highest_NQR_line_MHz": 1.78}}}, "structure": {"cell": {"a": 4.882, "b": 7.2, "c": 7.744, "alpha": 100.87, "beta": 108.07, "gamma": 109.55}, "sites": [["Tl", "2i", 0.1722, 0.8013, 0.6166], ["Al", "2i", 0.1675, 0.2382, 0.9828], ["P", "2i", 0.3935, 0.6769, 0.233], ["O", "1a", 0, 0, 0], ["O", "2i", 0.0825, 0.7055, 0.2], ["O", "2i", 0.3136, 0.4429, 0.201], ["O", "2i", 0.3631, 0.1876, 0.5668], ["O", "2i", 0.5057, 0.7399, 0.0779]], "relaxed_in": "r²SCAN", "starting_structure": "a calculated one from the Open Quantum Materials Database"}, "ground_state": {"method": "r²SCAN", "program": "dft", "energy_above_hull_meV_per_atom": 18, "magnetic_order": "none"}, "notes_on_the_results": {"notes": ["By Löwdin's projections, Al's p orbital along the axis of Vzz holds 0.39 electrons, and the two across it 0.39 each on average. These counts move charge from anions to cations, so they compare only between sites with like neighbours, and to about 0.03 electron. In our tests an imbalance of under 0.2 electron followed the gradient poorly.", "Where the asymmetry is near 1, Vzz's sign and axis say little."]}, "run_times": {"this_property": ["r²SCAN single point with electric field gradients (15 atoms, 200 k-points): 12 s on 16 vCPUs (Intel Xeon).", "r²SCAN single point (15 atoms, 200 k-points): 18 s on 16 vCPUs (Intel Xeon).", "Together these used 8.0 vCPU-minutes."]}}